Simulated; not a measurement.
{"formula": "MnNi5", "space_group": "Cm", "property": "magnetic ground state among collinear orders", "method": {"name": "r²SCAN", "program": "dft", "known_error": "On metals of V to Ni other than oxides and halides in our tests, it told rightly whether a magnet has a net moment or is an antiferromagnet in 82 of 96, made strong magnets' net moments 14% too large on average, and gave moments to 13 of 22 that have no magnetic order. Its competing phases and elements may have used any of our builds. Put on one zero, their energies agreed within 0.13 meV per atom in nine of ten, but about one magnetic run in fifty ended in another state."}, "notes": ["The moments are spins alone, and a site's is that within a sphere whose radius is about 0.4 of its atom's shortest bond.", "A label such as Ni1 counts that element's sites, in the structure's order.", "Moments that are too large can reverse the polarisation's sign, as they do in iron.", "In our tests r²SCAN made most magnetic metals' net moments too large, a few by over half. A weak moment can be several times too large, and even a large one may not be real."], "caution": "Some of these results are doubtful; see the notes after them.", "values": {"magnetic_order": "ferromagnetic", "kind_of_order_is_decided_in_this_method": true, "net_moment_μB_per_formula_unit": 7.26, "magnetisation_T": 1.28, "site_moments_μB": {"Mn": 3.55, "Ni1": 0.84, "Ni2": 0.71, "Ni3": 0.82, "Ni4": 0.81, "Ni5": 0.8}, "spin_polarisation_at_fermi_level_percent": -68, "list_of_orders": [{"order": "parallel spins", "energy_meV_per_magnetic_atom": 0}, {"order": "spins opposed in none of the Mn–Mn pairs at 2.55 Å, none at 4.76 Å and all at 5.90 Å", "energy_meV_per_magnetic_atom": 41}, {"order": "spins opposed in half of the Mn–Mn pairs at 2.55 Å, 1/4 at 4.76 Å and none at 5.90 Å", "energy_meV_per_magnetic_atom": 44}, {"order": "spins opposed in half of the Mn–Mn pairs at 2.55 Å, 3/4 at 4.76 Å and none at 5.90 Å", "energy_meV_per_magnetic_atom": 55}, {"order": "spins opposed in all of the Mn–Mn pairs at 2.55 Å, half at 4.76 Å and none at 5.90 Å", "energy_meV_per_magnetic_atom": 65}]}, "structure": {"cell": {"a": 9.169, "b": 2.548, "c": 5.903, "beta": 105.94}, "sites": [["Mn", "2a", 0, 0, 0], ["Ni", "2a", 0.0491, 0, 0.6], ["Ni", "2a", 0.3301, 0, 0.663], ["Ni", "2a", 0.3812, 0, 0.274], ["Ni", "2a", 0.6631, 0, 0.3352], ["Ni", "2a", 0.7209, 0, 0.9385]], "relaxed_in": "r²SCAN", "starting_structure": "a calculated one from the Alexandria database"}, "ground_state": {"method": "r²SCAN", "program": "dft", "energy_above_hull_meV_per_atom": 86}, "notes_on_the_results": {"notes": ["By their coarse meshes of k-points, the list's energies can be several meV off.", "The polarisation is averaged over about 0.1 eV, and is negative since it favours the minority spin.", "Another structure of this formula, one from Alexandria in space group Cmmm, lies 79 meV per atom below the crystal.", "This is the lowest state found from nine collinear starts. The list's distances and energies, per Mn or Ni atom, are from rougher runs with fewer k-points, on the structure relaxed from parallel spins. With the two compared states relaxed and with the full k-points, the best other state lies 39 meV per Mn or Ni atom higher. The list leaves out further states, from +56 up."]}}